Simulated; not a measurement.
{"formula": "Co3InSnS2", "space_group": "R-3m", "property": "point defect", "of": {"defect": "In vacancy"}, "method": {"name": "DD-RSH-CAM supercell at one k-point, with the atoms held where r²SCAN left them after a search in PBEsol, and corrected for its size", "program": "VASP 6.6.1, with our DFT code for the band gap and the permittivities, and pydefect 0.10.1 for the correction"}, "notes": ["Charges from +3 to −3 were calculated, in a supercell of 56 atoms whose images lie 10.5 Å apart. There, at one mean-value k-point, away from Γ, VASP relaxed eleven defect structures with PBEsol, and then, with r²SCAN, the best at each charge that the defect held. A relaxation stops, often at its first step in the second functional, once it is predicted to gain under 4 meV more in the first or 8 meV in the second, and that gain is counted. One that runs out of steps may have up to 50 meV left. The size correction (after Kumagai and Oba) uses a static permittivity of 51 to 52 by axis.", "The remaining notes are on the crystal's structure and ground state.", "r²SCAN puts the magnetic metals Cr, Fe and Co too low in energy beside many of their compounds, so this crystal's energy above the hull may be too high."], "caution": "Some of these results are doubtful; see the notes after them.", "structure": {"cell": {"a": 5.252, "c": 13.528}, "sites": [["Co", "9d", 0.5, 0, 0.5], ["In", "3a", 0, 0, 0], ["Sn", "3b", 0, 0, 0.5], ["S", "6c", 0, 0, 0.279]], "relaxed_in": "r²SCAN", "starting_structure": "a calculated one from the Materials Project"}, "values": {"stable_charges": null, "transition_levels": null}, "ground_state": {"method": "r²SCAN", "program": "our DFT code", "energy_above_hull_meV_per_atom": 34, "magnetic_order": "none"}, "notes_on_the_results": {"notes": ["VASP then ran DD-RSH-CAM on two of the defect's structures and on the perfect cell, with the atoms held. Those are the states that were stable in r²SCAN or might become so, and the hybrid hasn't tested any other charge. The valence-band top is the perfect cell's highest level, moved by r²SCAN's step from its k-point to the true top, and the gap of 0.3 eV is DD-RSH-CAM's by our DFT code. These values leave out spin–orbit coupling, which hardly changes the ground state's gap. DD-RSH-CAM's share of exact exchange falls from 100% at short range to 3% at long range, which is the inverse of the crystal's electronic permittivity, and is half way between at 0.3 Å. Where a band edge is made of d levels whose shell isn't full, DD-RSH-CAM's gap can be far too wide: by 1 to 3 eV in the monoxides from MnO to NiO (Liu et al., 2020, J. Phys.: Condens. Matter 32, 015502). In our tests it is 0.7 eV too wide in TiO₂, whose shell is empty, and in LiCoO₂, whose cobalt has no moment, it is 6.5 eV where HSE06 gives 4.2.", "Its levels in DD-RSH-CAM aren't settled, since not every run finished soundly.", "Counting from the valence-band top, the study from r²SCAN's energies, in HSE06's gap of 0.7 eV, has (0/−1) shallow, under 0.01 eV from the valence-band top by a hydrogen-like model; (−1/−2) shallow, about 0.019 eV from the valence-band top by a hydrogen-like model; (−2/−3) shallow, about 0.044 eV from the valence-band top by a hydrogen-like model.", "These further numbers aren't settled. DD-RSH-CAM has only a state at a charge of −3, and so no level.", "The remaining notes are on the crystal's structure and ground state.", "In r²SCAN, a gap as narrow as this crystal's is often half the real one, or less."], "on_the_method": {"known_error": "This sort of defect wasn't checked systematically, but donors' levels deeper than 0.1 eV were 0.4 eV from measured ones on average, and anion vacancies' 0.2 eV."}}, "run_times": {"this_property": ["Our DFT code, r²SCAN DFPT permittivity and Born charges with their ground state (7 atoms, 7×7×7 k-mesh, further k-points of its own for the field's response): 19 s on 16 vCPUs (AMD EPYC).", "Our DFT code, RPA@r²SCAN dielectric matrix at one q-point with its ground state (7 atoms, 4 k-points, 967 empty bands, 150 eV screening cutoff): 8 s on 16 vCPUs (AMD EPYC).", "Our DFT code, DD-RSH-CAM single point, 2 runs (7 atoms, 5×5×5 k-mesh): 32 to 34 s each on 16 vCPUs (AMD EPYC).", "Our DFT code, DD-RSH-CAM's screened stand-in single point with band energies, 2 runs (7 atoms, 5×5×5 k-mesh): 57 s (bands at 3 k-points) and 73 s (bands at 5 k-points) on 16 vCPUs (AMD EPYC).", "Our DFT code, r²SCAN single point (7 atoms, 108 k-points): 7 s on 4 vCPUs (AMD EPYC).", "Our DFT code, HSE06 single point with band energies, 2 runs (7 atoms, 5×5×5 k-mesh): 35 s (bands at 3 k-points) and 49 s (bands at 5 k-points) on 16 vCPUs (AMD EPYC).", "Our DFT code, HSE06 single point (7 atoms, 5×5×5 k-mesh): 21 s on 16 vCPUs (AMD EPYC).", "Our DFT code, r²SCAN single point with band energies (7 atoms, 6×6×6 k-mesh, bands at 4 k-points): 7 s on 4 vCPUs (AMD EPYC).", "Our DFT code, r²SCAN DFPT Γ-point phonons, permittivity and Born charges with their ground state (7 atoms, 7×7×7 k-mesh, further k-points of its own for the field's response): 45 s on 16 vCPUs (AMD EPYC).", "pydefect, finite-size charge corrections, 13 runs: 2 to 4 s each on 4 vCPUs, summing to 31 s.", "Its runs, timed or not, include those on the perfect crystal, and the semilocal search for the defect's structures."]}}